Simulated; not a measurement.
{"formula": "Sr10Co2Fe3Mo5O30", "space_group": "P-1", "property": "effective masses", "method": {"name": "r²SCAN+U without spin–orbit coupling or phonons, as the bare bands' conductivity masses, averaged over each edge's carriers at 300 K", "program": "The DFT code and BoltzTraP2 26.3.1"}, "notes": ["A carrier's mass is the harmonic mean over directions.", "The distance to the next band is the least at one k-point, among the states within 0.1 eV of the edge.", "The moments are held in their order, which a real crystal may have lost at 300 K. Another order, even of nearly the same energy, can halve or double a heavy mass.", "Values are capped at 50 mₑ. A heavier mass is only rough, and the interpolation's noise can make it far too light.", "The calculated cell is nearly 10 copies of a smaller one. That folds the bands, so the next band can be the same one, brought from another wavevector.", "These masses can depend strongly on the U, and with the same U two codes differed by a quarter in one of our tests. Real carriers in such a crystal may hop as small polarons, which are left out.", "The remaining notes are on the crystal's structure and ground state.", "In our tests on oxides, the gap in r²SCAN with a U missed measured ones by 0.5 eV on average, and was about as often too wide as too narrow.", "r²SCAN+U can choose the wrong magnetic order, or give one to a crystal that really has none."], "caution": "Some of these results are doubtful; see the notes after them.", "values": {"electron_mass_mₑ": 5.2, "electron_masses_by_direction_mₑ": {"at 13° from [111]": 2.9, "at 20° from [1−10]": 5.7, "at 20° from the normal to the ab plane": 17}, "electron_density_of_states_mass_mₑ": 4.4, "effective_density_of_conduction_states_at_300_K_per_cm3": 2.3e+20, "distance_to_the_next_conduction_band_of_its_spin_eV": 0.0, "hole_mass_mₑ": "over 50", "hole_masses_by_direction_mₑ": {"at 20° from the normal to the ab plane": "over 50", "at 15° from the normal to the ac plane": "over 50", "at 19° from [111]": "over 50"}, "hole_density_of_states_mass_mₑ": 15, "effective_density_of_valence_states_at_300_K_per_cm3": 1.5e+21, "distance_to_the_next_valence_band_of_its_spin_eV": 0.01}, "structure": {"cell": {"a": 7.858, "b": 9.673, "c": 9.789, "alpha": 81.48, "beta": 66.18, "gamma": 66.14}, "sites": [["Sr", "2i", 0.0511, 0.1024, 0.298], ["Sr", "2i", 0.148, 0.3008, 0.9013], ["Sr", "2i", 0.2485, 0.5006, 0.4993], ["Sr", "2i", 0.3482, 0.7, 0.0985], ["Sr", "2i", 0.4525, 0.8983, 0.7022], ["Co", "2i", 0.1994, 0.4004, 0.1998], ["Fe", "1a", 0, 0, 0], ["Fe", "2i", 0.3996, 0.8009, 0.4004], ["Mo", "1d", 0.5, 0, 0], ["Mo", "2i", 0.1005, 0.1997, 0.6002], ["Mo", "2i", 0.302, 0.5985, 0.7995], ["O", "2i", 0.048, 0.1121, 0.7933], ["O", "2i", 0.0822, 0.6058, 0.3093], ["O", "2i", 0.0843, 0.5681, 0.7858], ["O", "2i", 0.1169, 0.7971, 0.8927], ["O", "2i", 0.1165, 0.8339, 0.4167], ["O", "2i", 0.1506, 0.291, 0.4057], ["O", "2i", 0.2456, 0.5127, 0.996], ["O", "2i", 0.2854, 0.9664, 0.9849], ["O", "2i", 0.2845, 0.008, 0.5107], ["O", "2i", 0.3158, 0.1954, 0.0906], ["O", "2i", 0.3183, 0.2355, 0.6142], ["O", "2i", 0.3495, 0.6904, 0.6076], ["O", "2i", 0.4474, 0.9112, 0.1948], ["O", "2i", 0.4835, 0.3669, 0.1852], ["O", "2i", 0.4848, 0.4062, 0.711]], "relaxed_in": "r²SCAN+U (U = 2.3 eV on Co, 2.5 eV on Fe and 2.7 eV on Mo)", "starting_structure": "a calculated one from the Materials Project"}, "ground_state": {"method": "r²SCAN+U", "program": "dft", "energy_above_hull_meV_per_atom": 9, "magnetic_order": "antiferromagnetic"}, "notes_on_the_results": {"notes": ["Holes: 58 mₑ at 20° from the normal to the ab plane, 240 at 15° from the normal to the ac plane and 680 at 19° from [111], with a harmonic mean of 130. Their density-of-states mass, with all bands and valleys, is 15.0 mₑ. At the edge's own wavevector, the next band of its spin lies 0.05 eV lower. Among the states within 0.1 eV of the edge, that vertical distance falls to about 0.01 eV.", "The remaining notes are on the crystal's structure and ground state.", "One compound that might be among its lowest competing phases, Sr₂₀CoFe₉Mo₁₀O₆₀ (from the Materials Project, space group P-1, with 200 atoms in its primitive cell), went uncalculated, so the energy above the hull may be too low.", "The lowest calculated mixture of competing phases rests on the fitted energy of Co, with which that metal's compounds are usually off by 0.1 eV for each of its atoms, and seldom by over 0.3. Alloys and other metal-rich compounds of Co are left out in r²SCAN+U, and one of them might lower the mixture."], "on_the_method": {"known_error": "We have no test on magnets or on bands as narrow as its electrons' and holes', whose masses depend strongly on the functional and the U, and whose real carriers often hop as small polarons."}}, "run_times": {"this_property": ["r²SCAN+U single point with band energies, 9 runs (100 atoms, 48 k-points, spin-polarised): from 5.3 min (bands at 1 k-point) to 32 min (bands at 160 k-points) on 16 vCPUs (Intel Xeon), summing to 3.2 h.", "BoltzTraP2, band interpolation and Boltzmann transport (100 atoms, 44 bands, 281 irreducible k-points): 7 s on 4 vCPUs (AMD EPYC).", "Together these used 51 vCPU-hours."]}}